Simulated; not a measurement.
{"formula": "Mn2Co2NiPtAl2", "space_group": "P-4m2", "property": "magnetocrystalline anisotropy and orbital moments", "method": {"name": "r²SCAN with spin–orbit coupling, in the projected form, by second variation, summed by tetrahedra, without the spins' canting", "program": "dft", "known_error": "On 20 ferromagnetic metals in our tests, given their measured structures and orders, it had the measured easy direction for 16 and the anisotropy constant within a factor of two for 10, but another order can reverse its sign. r²SCAN has no unique form for spins that can tilt. On 60 random magnets with small cells, in the DFT code but with smearing, older PAW data and coarser k-meshes, the spin–orbit part in its multicollinear form, which we trust less, differed from the projected form's by a median of 21%, and had the other sign for 6."}, "notes": ["With so heavy an element, second variation can be a third off a self-consistent result.", "The anisotropy is for 0 K, and includes the dipolar energy. We haven't tested the orbital moments against measurements.", "An element's sites are numbered as they come in the structure.", "The remaining notes are on the crystal's structure and ground state.", "r²SCAN puts the magnetic metals Cr, Fe and Co too low in energy beside many of their compounds, so one that has been made can seem unstable, most of all where that element is among its competing phases.", "r²SCAN can give a metal moments that are too large, or that the real one lacks, and can choose the wrong order."], "values": {"anisotropy_constant_MJ_per_m3": -0.5, "anisotropy_energy_meV_per_magnetic_atom": -0.063, "easy_plane_at_right_angles_to": "c", "direction_is_clear_of_the_k_point_error": true, "field_that_turns_it_out_of_the_plane_T": 1.1, "spin_magnetisation_T": 1.16, "orbital_moments_μB": {"spins along c": {"Mn": 0.025, "Co1": 0.039, "Co2": 0.023, "Ni": 0.027, "Pt": 0.028, "Al": -0.003}, "spins along a": {"Mn": 0.025, "Co1": 0.028, "Co2": 0.034, "Ni": 0.028, "Pt": 0.03, "Al": -0.002}}}, "structure": {"cell": {"a": 4.127, "c": 5.878}, "sites": [["Mn", "2g", 0, 0.5, 0.2367], ["Co", "1a", 0, 0, 0], ["Co", "1c", 0.5, 0.5, 0.5], ["Ni", "1b", 0.5, 0.5, 0], ["Pt", "1d", 0, 0, 0.5], ["Al", "2g", 0, 0.5, 0.7569]], "relaxed_in": "r²SCAN", "starting_structure": "a calculated one from the Open Quantum Materials Database"}, "ground_state": {"method": "r²SCAN", "program": "dft", "energy_above_hull_meV_per_atom": 8, "magnetic_order": "ferromagnetic"}, "notes_on_the_results": {"notes": ["Spin–orbit coupling is added to the collinear state by second variation. In r²SCAN the spin moments within atomic spheres are Mn 3.45, Co1 1.40, Co2 1.41, Ni 0.66, Pt 0.22, Al −0.08 μB. The magnetic atoms are taken to be those of Mn, Co1, Co2 and Ni.", "The spins lie in the plane at right angles to c. Along c they cost 0.063 meV per magnetic atom more, so K = −0.50 MJ/m³, to within about 0.06 from the k-points and how they are summed.", "In meV per magnetic atom, the energy along a less that along c is made of −0.062 from spin–orbit coupling in second variation with smearing, +0.000 from removing the smearing and −0.001 from the dipolar fields between the atoms (without a sample's shape). Half the change in each element's spin–orbit energy is Mn −0.001, Co +0.004, Ni −0.006, Pt −0.057, Al +0.000. That splits what two elements cause together equally between them, and would add up to the first part if second order were exact.", "Orbital moments are means over a site's atoms, projected on orthogonalised (Löwdin) atomic orbitals, in second variation, and positive where parallel to the atom's spin.", "As a magnet it has no easy axis, and so no magnetic hardness.", "The dipolar part is summed over the spin density of the run without spin–orbit coupling. It leaves out each atom's field on itself, taking an atom to be all the points that lie nearest to it.", "In its projected form, r²SCAN sees the spin density only along the direction that is being tested, so a tilt of the spins away from that direction has no exchange field. Symmetry lets the spins cant when they lie along some of these directions. The projected form leaves out the energy of that canting, which can exceed the whole anisotropy, and reverse its sign.", "The finest k-mesh has 15,309 points. The directions' energies are summed on it by tetrahedra, which have no smearing but converge more slowly with the k-mesh. The density, the spin and orbital moments and the elements' shares have a Gaussian smearing of 0.1 eV. The PAW data and the cutoff, of 627 eV, are the defaults of the DFT code."]}, "run_times": {"this_property": ["r²SCAN single point (8 atoms, 567 k-points, spin-polarised): 42 s on 4 vCPUs (Intel Xeon).", "NumPy and SciPy, dipolar sum over the spin density: 4 s on 4 vCPUs (Intel Xeon).", "r²SCAN single point with force-theorem magnetic anisotropy, continued from the converged state, 2 runs (8 atoms, 567 k-points, spin-polarised): 5.9 min (4,536-point k-mesh for the non-self-consistent bands) and 13 min (15,309-point k-mesh for the non-self-consistent bands) on 4 vCPUs (Intel Xeon).", "Together these used 77 vCPU-minutes."]}}